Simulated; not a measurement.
{"formula": "CsSmS2", "space_group": "P6_3/mmc", "property": "electric field gradients and quadrupole couplings", "method": {"name": "r²SCAN+rVV10", "program": "our DFT code", "known_error": "In our tests on 74 crystals, 83 quadrupole couplings of various elements lay typically 10% from the measured ones, and within 25% four times in five, though small ones can be far off."}, "notes": ["The gradients are for atoms at rest. Vzz is the tensor's principal value of largest size. A coupling is the size of eQVzz/h, for the isotope's tabulated quadrupole moment Q (Stone, IAEA, INDC(NDS)-0833, 2021).", "Any hyperfine field from the 4f moments of Sm is left out.", "The remaining notes are on the crystal's structure and ground state.", "Sm is calculated as trivalent, with its 4f electrons held in the core, so their moment and levels are left out. Its PAW file is pslibrary's, regenerated with an added f projector that was set by agreement with VASP.", "Sm's empty 4f level may really lie below the conduction band, and narrow the gap.", "The gap in r²SCAN+rVV10 is usually too narrow, unless a real 4f level lies inside it."], "values": {"sites": {"Cs": {"Vzz_1e21_V_per_m2": -16.7, "asymmetry": 0.0, "isotope": "133Cs", "quadrupole_coupling_size_MHz": 1.38, "highest_NQR_line_MHz": 0.296}, "Sm": {"Vzz_1e21_V_per_m2": null}, "S": {"Vzz_1e21_V_per_m2": -0.042, "asymmetry": 0.0, "Vzz_axis": "along c", "isotope": "33S", "quadrupole_coupling_size_MHz": 0.07, "highest_NQR_line_MHz": 0.035}}}, "structure": {"cell": {"a": 4.144, "c": 16.063}, "sites": [["Cs", "2c", "1/3", "2/3", 0.25], ["Sm", "2a", 0, 0, 0], ["S", "4f", "1/3", "2/3", 0.5934]], "relaxed_in": "r²SCAN+rVV10", "starting_structure": "a calculated one from the Open Quantum Materials Database"}, "ground_state": {"method": "r²SCAN+rVV10", "program": "our DFT code", "energy_above_hull_meV_per_atom": 0, "magnetic_order_without_4f_moments": "none"}, "repeats": [{"of": "a calculation of field gradients", "report": ["Where the record gives no value, any figure that this repeat has for it isn't a value either.", "Electric field gradients at S, by VASP in r²SCAN+rVV10, for the crystal at rest. Vzz is the tensor's principal value of largest size, in 10²¹ V/m², and η its asymmetry. C_Q is the size of eQVzz/h, for ³³S, which has spin 3/2 and Q = −69.4 mb. Every atom is held where it was in our DFT code's calculation of the field gradients.", "S: Vzz = −0.019 along c and η = 0, so ³³S has C_Q = 0.033 MHz and its NQR line at 0.016 MHz.", "Vzz at other sites: Cs −16.8, Sm +4.57. Vzz at Sm is unsure, since the 4f electrons are frozen as a round shell, which leaves out their own gradient.", "In our tests in r²SCAN, gradients of under 10²¹ V/m² differed between the two codes by 0.09 × 10²¹ or more at one site in ten.", "The f projector that our DFT code uses for Sm was set by agreement with VASP, so the two codes aren't wholly independent here.", "The number of sites follows from the structure, which the repeat holds, so it isn't checked."]}], "notes_on_the_results": {"notes": ["In 10²¹ V/m², Vzz comes out as +4.77 (asymmetry 0.00) at Sm. That isn't given as a value, since the 4f electrons are frozen as a round shell, which leaves out their own gradient.", "By Löwdin's projections, S's p orbital along the axis of Vzz holds 1.59 electrons, and the two across it 1.60 each on average. These counts move charge from anions to cations, so they compare only between sites with like neighbours, and to about 0.03 electron. In our tests an imbalance of under 0.2 electron followed the gradient poorly."]}, "run_times": {"this_property": ["Our DFT code, r²SCAN+rVV10 single point with electric field gradients (8 atoms, 243 k-points): 11 s on 4 vCPUs (AMD EPYC).", "Our DFT code, r²SCAN+rVV10 single point (8 atoms, 243 k-points): 16 s on 4 vCPUs (AMD EPYC).", "Together these used 1.8 vCPU-minutes."]}}